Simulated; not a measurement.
{"formula": "SnO", "space_group": "Pmn2_1", "property": "point defect", "of": {"defect": "Mg on Sn's site"}, "method": {"name": "HSE06 supercell at one k-point, with the atoms held where r²SCAN+rVV10 left them after a search in PBEsol, and corrected for its size", "program": "VASP 6.6.1, with our DFT code for the band gap and the permittivities, and pydefect 0.10.1 for the correction"}, "notes": ["Charges from +2 to −2 were calculated, in a supercell of 48 atoms whose images lie 9.9 Å apart. There, at one mean-value k-point, away from Γ, VASP relaxed 15 defect structures with PBEsol, and then, with r²SCAN+rVV10, the best at each charge that the defect held. A relaxation stops, often at its first step in the second functional, once it is predicted to gain under 4 meV more in the first or 8 meV in the second, and that gain is counted. One that runs out of steps may have up to 50 meV left. The size correction (after Kumagai and Oba) uses a static permittivity of 9.5 to 13.9 by axis.", "An electron that might trap itself beside it wasn't sought. Only the nearest neighbours are listed, so longer bonds may be left out.", "The remaining notes are on the crystal's structure and ground state.", "A real form can lie above another if it is made at high pressure or temperature. DFT can also misrank two forms, as r²SCAN puts rutile above anatase, and hcp Co above bcc.", "The gap in r²SCAN+rVV10 is typically 20 to 30% too narrow, by our tests."], "caution": "The crystal's structure or ground state is in some doubt; see the notes after the results.", "values": {"host_band_gap_eV": 2.08, "stable_charges": [0], "transition_levels": []}, "structure": {"cell": {"a": 3.303, "b": 5.757, "c": 4.001}, "sites": [["Sn", "2a", 0, 0.2295, 0], ["O", "2a", 0, 0.8936, 0.2156]], "relaxed_in": "r²SCAN+rVV10", "starting_structure": "a calculated one from the Materials Project"}, "ground_state": {"method": "r²SCAN+rVV10", "program": "our DFT code", "energy_above_hull_meV_per_atom": 130, "magnetic_order": "none"}, "notes_on_the_results": {"notes": ["VASP then ran HSE06 on one of the defect's structures and on the perfect cell, with the atoms held. Those are the states that were stable in r²SCAN or might become so, and the hybrid hasn't tested any other charge. The valence-band top is the perfect cell's highest level, moved by r²SCAN's step from its k-point to the true top, and the gap of 2.1 eV is HSE06's by our DFT code. These values leave out spin–orbit coupling, which narrows the ground state's gap by 0.08 eV.", "The defect is neutral at every Fermi level, with no level found in the gap. No positive state was found to be stable in the gap. No negative state was found to be stable in the gap.", "Counting from the valence-band top, the study from r²SCAN+rVV10's energies, in the same gap, has no level in the gap.", "At a charge of 0, it has 3 O at 1.91 Å, where Sn had 3 O at 2.12 Å, and lies 0.8 Å off the site.", "The remaining notes are on the crystal's structure and ground state.", "Another structure of this formula, a measured one (COD 1100021) in space group P4/nmm, lies 91 meV per atom below the crystal."], "on_the_method": {"known_error": "This sort of defect wasn't checked systematically, but donors' levels deeper than 0.1 eV were 0.3 eV from measured ones on average, and anion vacancies' 0.5 eV."}}, "run_times": {"this_property": ["Our DFT code, r²SCAN single point, 2 runs (4 atoms): 3 s (120 k-points) and 7 s (490 k-points) on 4 vCPUs (Intel Xeon 6975P-C).", "Our DFT code, r²SCAN single point with band energies, 3 runs (4 atoms, 120 k-points): from 3 s (bands at 20 k-points) to 8 s (bands at 151 k-points) on 4 vCPUs, summing to 15 s.", "Our DFT code, HSE06 single point with band energies (4 atoms, 120 k-points, bands at 5 k-points): 32 s on 16 vCPUs (AMD EPYC).", "Our DFT code, r²SCAN single point with band energies (4 atoms, 315 k-points, bands at 4 k-points): 5 s on 4 vCPUs (AMD EPYC).", "Our DFT code, r²SCAN DFPT Γ-point phonons, permittivity and Born charges with their ground state (4 atoms, 180 k-points, further k-points of its own for the field's response): 30 s on 4 vCPUs (Intel Xeon 6975P-C).", "pydefect, finite-size charge corrections, 13 runs: 2 to 4 s each on 4 vCPUs (Intel Xeon), summing to 38 s.", "Its runs, timed or not, include those on the perfect crystal, and the semilocal search for the defect's structures."]}}